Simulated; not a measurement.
{"formula": "C16H17NO5", "space_group": "P-1", "property": "refractive index and optical absorption", "method": {"name": "r²SCAN+rVV10 by independent particles, moved to HSE06's gap, without excitons, local fields, phonons or spin–orbit coupling", "program": "dft", "known_error": "In our tests on three crystals of molecules or rare-gas atoms the refractive index was 6 to 9% too high, partly because their relaxed cells are denser than the measured ones."}, "notes": ["Local fields, which are strong in a molecule or a molecular ion, would lower the index most along its bonds, and can halve the birefringence, though they hardly changed a carbonate's.", "The onsets rest on HSE06's gap, which is too narrow in such crystals, and leave out excitons, which lower a real edge and so take back much of that error, or reverse it. In our two tests, that gap lay 0.3 and 0.4 eV above the measured edge of absorption.", "The remaining notes are on the crystal's structure and ground state.", "In a crystal of molecules, the gap in r²SCAN+rVV10 was typically 35 to 45% narrower than by G₀W₀ in our tests."], "values": {"refractive_index_at_long_wavelengths": 1.76, "electronic_permittivity": 3.08, "refractive_index_at_589_nm": 1.8, "refractive_index_at_589_nm_by_polarisation": {"at 28° from a": 1.53, "at 11° from b": 1.9, "at 21° from c": 1.94}, "birefringence_at_long_wavelengths": 0.367, "birefringence_at_589_nm": 0.412, "abbe_number": 23, "onset_of_direct_absorption_at_1_per_μm_eV": 4.25, "onset_above_band_gap_eV": 0.72, "onset_of_direct_absorption_at_10_per_μm_eV": 4.98, "direct_absorption_at_589_nm_per_μm": 0, "efficiency_of_an_ideal_solar_cell_0.5_μm_thick_by_direct_absorption_percent": 0.1}, "structure": {"cell": {"a": 3.802, "b": 9.329, "c": 19.403, "alpha": 89.72, "beta": 80.72, "gamma": 88.41}, "sites": [["C", "2i", 0.0472, 0.3891, 0.1659], ["C", "2i", 0.0134, 0.6016, 0.9023], ["C", "2i", 0.0175, 0.7385, 0.7976], ["C", "2i", 0.1445, 0.7189, 0.9337], ["C", "2i", 0.1433, 0.8562, 0.8282], ["C", "2i", 0.2076, 0.1802, 0.5144], ["C", "2i", 0.2118, 0.3286, 0.5162], ["C", "2i", 0.2104, 0.8463, 0.8965], ["C", "2i", 0.3065, 0.1025, 0.5695], ["C", "2i", 0.3274, 0.8155, 0.0358], ["C", "2i", 0.3151, 0.3955, 0.573], ["C", "2i", 0.3598, 0.7657, 0.1086], ["C", "2i", 0.455, 0.5857, 0.3175], ["C", "2i", 0.4644, 0.9388, 0.3216], ["C", "2i", 0.4189, 0.1672, 0.6267], ["C", "2i", 0.4234, 0.3192, 0.6285], ["H", "2i", 0.0411, 0.4955, 0.0674], ["H", "2i", 0.148, 0.4799, 0.1907], ["H", "2i", 0.1702, 0.3442, 0.289], ["H", "2i", 0.2175, 0.1667, 0.2843], ["H", "2i", 0.1319, 0.1254, 0.4701], ["H", "2i", 0.1004, 0.7384, 0.1378], ["H", "2i", 0.1381, 0.3916, 0.4735], ["H", "2i", 0.1842, 0.7614, 0.6918], ["H", "2i", 0.1418, 0.908, 0.037], ["H", "2i", 0.1922, 0.9553, 0.7993], ["H", "2i", 0.3502, 0.7613, 0.264], ["H", "2i", 0.3056, 0.9867, 0.5692], ["H", "2i", 0.32, 0.9369, 0.9194], ["H", "2i", 0.3201, 0.5112, 0.5755], ["H", "2i", 0.4146, 0.1534, 0.9933], ["H", "2i", 0.4655, 0.8503, 0.1373], ["H", "2i", 0.5375, 0.6714, 0.1068], ["O", "2i", 0.1971, 0.6989, 0.0007], ["O", "2i", 0.3505, 0.641, 0.263], ["O", "2i", 0.3479, 0.8957, 0.2675], ["O", "2i", 0.4535, 0.454, 0.327], ["O", "2i", 0.481, 0.0697, 0.3342], ["N", "2i", -0.0486, 0.7473, 0.7256]], "relaxed_in": "r²SCAN+rVV10", "starting_structure": "a measured one from the Crystallography Open Database"}, "ground_state": {"method": "r²SCAN+rVV10", "program": "dft", "energy_above_hull_meV_per_atom": 167, "magnetic_order": "none"}, "notes_on_the_results": {"notes": ["Every transition is moved up by 0.80 eV, which makes the least direct gap 3.53 eV, as in HSE06. That is also its band gap.", "The transition across r²SCAN+rVV10's least direct gap, at Γ, is forbidden or nearly so: its Kane energy 2|p|²/m is under 0.01 eV. The first transition at that point whose mean Kane energy is 1 eV or more lies 0.74 eV higher.", "Direct absorption that is under 1 per μm, but can still matter in a thick piece, begins at the least direct gap of 3.53 eV.", "Some polarisation reaches 1 per μm at 4.24 eV, and at 4.68 eV all of them do, a spread of 0.44 eV. The first polarisation lies at 38° from c and the last at 47° from a, 89° apart.", "Up to 11 eV, the mean ε₂, smoothed by 0.1 eV, has peaks of 4.8 at 5.2 eV, 4.8 at 5.8 eV, 2.1 at 6.6 eV and 1.3 at 8.1 eV.", "The remaining notes are on the crystal's structure and ground state.", "Its volume ends 7% smaller than in the measured structure from which it began. The calculation leaves out thermal and zero-point expansion."]}, "run_times": {"this_property": ["HSE06 single point with band energies (78 atoms, 18 k-points, bands at 6 k-points): 95 s on 32 vCPUs (Intel Xeon).", "r²SCAN+rVV10 single point with independent-particle optics (78 atoms, 28 k-points, 14-point k-mesh for the optics, 290 bands, k·p interpolation between the k-points): 91 s on 16 vCPUs (Intel Xeon).", "r²SCAN+rVV10 single point with independent-particle optics (78 atoms, 28 k-points, 1 k-point for the optics, 105 empty bands): 42 s on 16 vCPUs (Intel Xeon).", "Together these used 86 vCPU-minutes."]}}